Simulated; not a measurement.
{"formula": "La2IrBr", "space_group": "R-3m", "property": "optical response and colour of a metal", "method": {"name": "r²SCAN+rVV10", "program": "dft", "known_error": "In our tests on 21 metals, its reflectance near 633 nm missed the measured one by 4 percentage points in the median, but by 19 to 28 in copper, TiN and AuAl₂, and in an earlier test by 38 in VN."}, "notes": ["The spectrum is that of independent particles, without local fields or spin–orbit coupling. The free electrons' damping isn't calculated, but taken as 0.1 eV. The transitions between bands are smeared by 0.1 eV, and their lifetimes, which would smooth peaks and dips, are left out.", "A reflectance is a flat surface's at normal incidence, and the colour is that of its mirror reflection in daylight. They and ε are means over polarisations. The film is free-standing and has that mean ε, and the sunlight is AM1.5G. The sphere is far smaller than the wavelength, and a value for a range is a mean over photon energy. The dip is the lowest clear local minimum from 390 to 750 nm, and its place is only rough.", "r²SCAN+rVV10 misplaces the f levels of La, so the transitions from or to them are unreliable.", "The lowest plasmon is taken as the first energy at which ε₁ rises through zero with an ε₂ under 2, or under 5 if that zero is sharp. The strongest peak of energy loss can lie far higher."], "structure": {"cell": {"a": 4.172, "c": 23.392}, "sites": [["La", "6c", 0, 0, 0.2674], ["Ir", "3a", 0, 0, 0], ["Br", "3b", 0, 0, 0.5]], "relaxed_in": "r²SCAN+rVV10", "starting_structure": "a calculated one from the Alexandria database"}, "values": {"unscreened_plasma_energy_of_free_electrons_eV": 2.43, "least_unscreened_plasma_energy_over_polarisations_eV": 1.09, "polarisation_of_plasmon_and_onset": "across c", "lowest_plasmon_eV": 5.45, "interband_onset_eV": null, "reflectance_percent": {"450 nm": 34, "550 nm": 22, "633 nm": 31, "650 nm": 34}, "permittivity_at_633_nm": {"ε1": 2.5, "ε2": 7.7}, "dip_in_reflectance": {"wavelength_nm": 560, "reflectance_percent": 21}, "interband_ε2": {"0.5 eV": 38, "0.75 eV": 24, "1 eV": 12, "1.25 eV": 6.4, "1.5 eV": 4.9, "2 eV": 6.5, "3 eV": 9.6, "5 eV": 8.1}, "colour_CIELAB": {"L*": 56, "a*": 11, "b*": -13, "C*": 17}, "sunlight_absorbed_by_an_opaque_piece_percent": 60, "daylight_through_a_10_nm_film_percent": 61, "width_of_hyperbolic_range_eV": 0.0, "absorption_of_a_small_sphere_in_water_um2_per_um3": {"400 to 700 nm": 11, "700 to 1350 nm": 10}, "mean_interband_ε2_from_800_to_2500_nm": 15}, "ground_state": {"method": "r²SCAN+rVV10", "program": "dft", "energy_above_hull_meV_per_atom": 0, "magnetic_order": "none"}, "notes_on_the_results": {"notes": ["The free electrons' plasma energy is 2.43 eV (2.9 across c and 1.1 along c). The plasmon is given for light polarised across c, where the crystal conducts best. That polarisation's ε₁ first rises through zero at 1.51 eV, but with an ε₂ of 5.8 that is too damped to count as a plasmon. The lowest zero that is sharp, or has little loss, is the plasmon at 5.45 eV. By axis, the lowest plasmons are: 5.45 eV (a zero at 1.51 eV is too damped) across c and none under 8 eV (a zero at 0.26 eV is too damped) along c.", "Up to 8 eV, the mean ε₂ of the transitions between bands has local peaks of 9.6 at 1.8 eV, 13 at 3.8 eV and 7.4 at 6.5 eV. For light polarised across c, the ε₂ of the transitions between bands is already over 1 at 0.3 eV, the lowest energy that is looked at, so no onset is given. A clear window, in which it stays under 1 just above the plasmon, is looked for only where the plasmon lies under 5 eV.", "At 633 nm, by axis, ε is 1.7 + 5.3i across c and 4.2 + 12i along c. Depending on the polarisation, it reflects 26% across c and 41% along c, a contrast of 15 points.", "Between 0.5 and 5 eV, a small sphere of it in water absorbs with its most prominent peak at 1.96 eV, where its cross-section for each volume is 17 μm² per μm³ and ε is 1.7 + 5.3i for the polarisation that absorbs most. By 5 eV that cross-section has risen further, to 62. The sphere's plasmon needs ε₁ near −3.5 and a small ε₂.", "From 0.3 eV, the lowest energy that is looked at, to 1.51 eV, ε₁ is negative for one polarisation and positive for another, and that is the widest of several such stretches. But to count as hyperbolic it has to be larger in size than ε₂ in both, and no such range is 0.05 eV wide. Within that stretch it comes nearest at 1.16 eV, where ε is −9.9 + 10i across c and 12 + 3.8i along c."]}, "run_times": {"this_property": ["r²SCAN+rVV10 single point with independent-particle optics (4 atoms, 578 k-points, 289-point k-mesh for the optics, 86 bands, k·p interpolation between the k-points): 48 s on 4 vCPUs (Intel Xeon)."]}}